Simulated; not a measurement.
{"formula": "V5Mo2Cr", "space_group": "Pbam", "property": "electric field gradients and quadrupole couplings", "method": {"name": "r²SCAN", "program": "dft", "known_error": "In our tests on 74 crystals, none a known magnet or with a U, 83 quadrupole couplings lay typically 10% from the measured ones, but small ones can be far off, and in four salts with nearly degenerate d orbitals Fe's Mössbauer splittings were mostly 1.6 to 3 times too large."}, "notes": ["The gradients are for atoms at rest. Vzz is the tensor's principal value of largest size. A coupling is the size of eQVzz/h, for the isotope's tabulated quadrupole moment Q (Stone, IAEA, INDC(NDS)-0833, 2021). A site's number counts its element's sites in the structure's order.", "The gradients are those of the magnetic state, whose order, uneven filling of the orbitals or slight distortion can give a site a gradient or an asymmetry that the structure's symmetry forbids. Where it makes a site's atoms differ, the largest is given. An NQR line leaves out the hyperfine field of that order, which would split it.", "The remaining notes are on the crystal's structure and ground state.", "r²SCAN puts the magnetic metals Cr, Fe and Co too low in energy beside many of their compounds, so one that has been made can seem unstable, most of all where that element is among its competing phases."], "caution": "Some of these results are doubtful; see the notes after them.", "values": {"sites": {"V1": {"Vzz_1e21_V_per_m2": 0.56, "asymmetry": 0.03, "Vzz_axis": "at 45° to its shortest bond (to Cr)", "isotope": "51V", "quadrupole_coupling_size_MHz": 0.709, "highest_NQR_line_MHz": 0.152}, "V2": {"Vzz_1e21_V_per_m2": 0.59, "asymmetry": 0.1, "Vzz_axis": "at 30° to its shortest bond (to V)", "isotope": "51V", "quadrupole_coupling_size_MHz": 0.747, "highest_NQR_line_MHz": 0.16}, "V3": {"Vzz_1e21_V_per_m2": 1.37, "asymmetry": 0.33, "Vzz_axis": "at 25° to its shortest bond (to Mo)", "isotope": "51V", "quadrupole_coupling_size_MHz": 1.73, "highest_NQR_line_MHz": 0.366}, "Mo": {"Vzz_1e21_V_per_m2": -5.81, "asymmetry": 0.85, "isotope": "95Mo", "quadrupole_coupling_size_MHz": 3.09, "highest_NQR_line_MHz": 0.839}, "Cr": {"Vzz_1e21_V_per_m2": 1.28, "asymmetry": 0.44, "isotope": "53Cr", "quadrupole_coupling_size_MHz": 4.64, "highest_NQR_line_MHz": 2.39}}}, "structure": {"cell": {"a": 5.032, "b": 10.001, "c": 4.366}, "sites": [["V", "2a", 0, 0, 0], ["V", "4g", 0.14, 0.2539, 0], ["V", "4h", 0.1646, 0.6122, 0.5], ["Mo", "4h", 0.1689, 0.8702, 0.5], ["Cr", "2c", 0, 0.5, 0]], "relaxed_in": "r²SCAN", "starting_structure": "a calculated one from the Alexandria database"}, "ground_state": {"method": "r²SCAN", "program": "dft", "energy_above_hull_meV_per_atom": 97, "magnetic_order": "antiferromagnetic", "kind_of_order_is_decided_in_this_method": false}, "notes_on_the_results": {"notes": ["At V1, a coarser mesh of k-points changes the gradient by 24%.", "At V2, a coarser mesh of k-points changes the gradient by 16%.", "At V3, a coarser mesh of k-points changes the gradient by 7%.", "By Löwdin's projections, V1's d orbitals hold 3.92 electrons, and dxy + dx²−y² − (dxz + dyz)/2 − dz² is −0.10, with z along the axis of Vzz; V2's d orbitals hold 3.94 electrons, and dxy + dx²−y² − (dxz + dyz)/2 − dz² is −0.09, with z along the axis of Vzz; V3's d orbitals hold 3.94 electrons, and dxy + dx²−y² − (dxz + dyz)/2 − dz² is +0.01, with z along the axis of Vzz. These counts move charge from anions to cations, so they compare only between sites with like neighbours, and to about 0.03 electron. A positive imbalance makes Vzz more positive, but uneven p orbitals, which aren't counted, often outweigh it.", "At Mo and Cr, a coarser mesh of k-points may change the gradient by up to a quarter, or by 0.04 × 10²¹ V/m² where it is small.", "Where the asymmetry is near 1, Vzz's sign and axis say little.", "The remaining notes are on the crystal's structure and ground state.", "The magnetic order is undecided, since the lowest states are too close to rank with confidence. Only some starts reach its moments, and DFT often gives such a metal moments that the real one lacks, so this one's may not be real."]}, "run_times": {"this_property": ["r²SCAN single point with electric field gradients, 2 runs (32 atoms, spin-polarised): 3.2 min (250 k-points) and 3.3 min (112 k-points) on 16 vCPUs (Intel Xeon).", "r²SCAN single point (32 atoms, 224 k-points, spin-polarised): 2.9 min on 16 vCPUs (Intel Xeon).", "Together these used 2.5 vCPU-hours."]}}